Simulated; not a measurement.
{"formula": "BaCrO3", "space_group": "P6_3/mmc", "property": "plasma frequency and Fermi velocity", "method": {"name": "r²SCAN+U (U = 1 eV on Cr)", "program": "The DFT code and BoltzTraP2 26.3.1", "known_error": "In our tests on 28 metals, its plasma frequencies missed the measured ones by 13% in the median and were mostly too high, most of all in the magnets Fe and FeSn, at 1.7 and 2.6 times the measured."}, "notes": ["BoltzTraP2 interpolated the bands from 120 irreducible k-points. The sums over the Fermi surface are at 300 K, without spin–orbit coupling. The plasma frequency is Drude's, unscreened. All electrons are taken to have one mean free path λ, which isn't calculated. Correlations that make electrons heavier are left out.", "These figures depend on the U, and this method can leave a real Mott insulator metallic.", "These are the figures of the magnetic order that is given, and can change much with that order.", "The remaining notes are on the crystal's structure and ground state.", "r²SCAN+U can choose the wrong magnetic order, or give one to a crystal that really has none."], "caution": "Some of these results are doubtful; see the notes after them.", "values": {"plasma_frequency_eV": 0.64, "rms_fermi_velocity_1e5_m_per_s": 1.08, "resistivity_times_mean_free_path_1e-16_ohm_m2": 141, "lowest_plasma_frequency_eV": 0.49, "highest_plasma_frequency_eV": 0.86, "resistivity_times_mean_free_path_along_best_axis_1e-16_ohm_m2": 84.6, "resistivity_times_mean_free_path_along_worst_axis_1e-16_ohm_m2": 212, "spin_polarisation_of_current_percent": 100}, "structure": {"cell": {"a": 5.641, "c": 13.68}, "sites": [["Ba", "2b", 0, 0, 0.25], ["Ba", "4f", "1/3", "2/3", 0.0931], ["Cr", "2a", 0, 0, 0], ["Cr", "4f", "1/3", "2/3", 0.6534], ["O", "6h", 0.5213, 0.0426, 0.25], ["O", "12k", 0.1709, 0.3418, 0.5822]], "relaxed_in": "r²SCAN+U (U = 1 eV on Cr)", "starting_structure": "a calculated one from the Materials Project"}, "ground_state": {"method": "r²SCAN+U", "program": "dft", "energy_above_hull_meV_per_atom": 65, "magnetic_order": "ferrimagnetic", "kind_of_order_is_decided_in_this_method": false}, "notes_on_the_results": {"notes": ["The plasma frequency is 0.49 eV in the ab plane and 0.86 along c, with a root mean square of 0.64.", "The resistivity times λ is 212 × 10⁻¹⁶ Ω m² in the ab plane and 84.6 along c, with a harmonic mean of 141.", "The mean plasma frequency is 0.00 eV for the spin of the positive moments and 0.64 eV for the spin of the negative moments, which add in squares. In these sums the two spins have 0.00 and 0.17 states per eV and atom. With one relaxation time, the current's spin polarisation is 100%, in favour of the spin of the negative moments.", "In this method it has few carriers, whose number rests on a slight overlap of the bands, so these figures are only rough.", "The remaining notes are on the crystal's structure and ground state.", "The Cr ions lie on a symmetry axis and, by a rough count from the net moment, may have their d level partly filled, and no run started from a Jahn–Teller distortion that alternates from ion to ion. So r²SCAN+U could have missed a gap that needs such a distortion, or an order of the orbitals or charges.", "The crystal comes out as a metal with its U, which suits insulators: a U favours moments, and an order of charges or orbitals that would open a gap can be missed."]}, "run_times": {"this_property": ["r²SCAN+U single point with band energies, 5 runs (30 atoms, 324 k-points, spin-polarised): from 41 s (bands at 30 k-points) to 2.3 min (bands at 320 k-points) on 16 vCPUs (AMD EPYC), summing to 7.3 min.", "BoltzTraP2, band interpolation and Boltzmann transport, 3 runs (30 atoms, 13 bands): from 3 s (30 irreducible k-points) to 4 s (120 irreducible k-points) on 4 vCPUs (AMD EPYC), summing to 10 s.", "Together these used 2.0 vCPU-hours."]}}